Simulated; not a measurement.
{"formula": "NbPd3", "space_group": "Pmmn", "property": "relaxed structure and formation energy", "method": {"name": "r²SCAN", "program": "dft", "known_error": "On alloys and other crystals with few anions or none in our tests, it missed measured formation enthalpies by 0.05 eV per atom and volumes by 1.5% on average. Its competing phases and elements may have used one too. Put on one zero, their energies agreed within 0.13 meV per atom in nine of ten, but about one magnetic run in fifty ended in another state."}, "notes": ["A learned potential took the relaxation's first steps, and DFT finished it. No distortion of lower symmetry was looked for, except any that an order of spins or orbitals brings, so the crystal may be unstable against one.", "The hull is built from a list of measured and predicted phases of these elements, in the same method. Most of those were relaxed by a learned potential and then loosely by DFT, which in a few left the potential's cell as it was.", "In our tests the cohesive energies of 22 transition metals missed by 0.4 eV per atom on average, and a compound carries its elements' errors in proportion.", "The states at the Fermi level are averaged over about 0.1 eV.", "A label such as Nb1 counts that element's sites, in the structure's order.", "The formation energy is relative to bcc Nb and fcc Pd (ferromagnetic in r²SCAN, unlike the real metal; the moments lower it by about 10 meV per atom).", "The relaxed crystal is itself among the listed phases, one from the Materials Project."], "structure": {"origin_choice": 2, "cell": {"a": 5.512, "b": 13.667, "c": 4.868}, "sites": [["Nb", "2a", 0.25, 0.25, 0.0126], ["Nb", "4e", 0.25, 0.5855, 0.664], ["Pd", "2b", 0.25, 0.75, 0.9767], ["Pd", "4e", 0.25, 0.0842, 0.3409], ["Pd", "4f", 0.0017, 0.25, 0.5121], ["Pd", "8g", 0.0012, 0.0827, 0.8381]], "relaxed_in": "r²SCAN", "before_relaxation": {"source": "a calculated one from the Materials Project", "space_group": "Pmmn", "origin_choice": 2, "cell": {"a": 5.527, "b": 13.72, "c": 4.88}, "sites": [["Nb", "2a", 0.25, 0.25, 0.0118], ["Nb", "4e", 0.25, 0.5856, 0.6643], ["Pd", "2b", 0.25, 0.75, 0.9779], ["Pd", "4e", 0.25, 0.0843, 0.34], ["Pd", "4f", 0.0017, 0.25, 0.5115], ["Pd", "8g", 0.0013, 0.0826, 0.8375]]}}, "values": {"formation_energy_eV_per_atom": -0.442, "energy_above_hull_meV_per_atom": 0, "cohesive_energy_eV_per_atom": 5.12, "band_gap_eV": 0.0, "states_at_fermi_level_per_eV_per_atom": 0.4, "unenhanced_sommerfeld_coefficient_mJ_per_K2_per_mol_of_atoms": 0.95, "density_g_per_cm3": 11.2, "volume_Å3_per_atom": 15.28, "magnetic_order": "none", "dimensions_of_bonding": 3, "is_polar": false, "nearest_neighbours_Å": {"Nb–Pd": 2.71, "Pd–Pd": 2.74}, "neighbours": {"Nb1": "12 Pd at 2.76 to 2.80 Å [anticuboctahedron]", "Nb2": "12 Pd at 2.71 to 2.81 Å [cuboctahedron]", "Pd1": "4 Nb (2 at 2.71 and 2 at 2.76 Å) and 8 Pd (2 at 2.75, 4 at 2.82 and 2 at 2.85 Å) [anticuboctahedron]", "Pd2": "4 Nb (2 at 2.76, 1 at 2.77 and 1 at 2.80 Å) and 8 Pd (4 at 2.78 and 4 at 2.81 Å) [cuboctahedron]", "Pd3": "8 Pd at 2.74 to 2.85 Å and 4 Nb (2 at 2.78 and 2 at 2.79 Å) [anticuboctahedron]", "Pd4": "8 Pd at 2.74 to 2.82 Å and 4 Nb (1 at 2.79, 1 at 2.80 and 2 at 2.81 Å) [cuboctahedron]"}, "shortest_distances_of_other_pairs_Å": {"Nb–Nb": 3.89}, "lowest_mixture_of_other_formulas": [{"formula": "NbPd5", "space_group": "Cmmm", "share_of_atoms": 0.5, "formation_energy_eV_per_atom": -0.357, "structure_is_from": "Alexandria"}, {"formula": "NbPd2", "space_group": "Immm", "share_of_atoms": 0.5, "formation_energy_eV_per_atom": -0.436, "structure_is_from": "the Materials Project"}], "energy_above_that_mixture_meV_per_atom": -45}, "measured": ["Measured: volume 15.06 Å³/atom (diffraction)."], "notes_on_the_results": {"notes": ["Another structure of this formula, a measured one (COD 1538101) in space group I4/mmm, lies 4 meV per atom above the crystal, which counts as a tie, and has nearly the same volume.", "No lower state came from starting with parallel or opposed spins."]}, "run_times": {"relaxation_and_ground_state": ["r²SCAN single point, 3 runs (24 atoms): from 29 s (96 k-points, light settings) to 40 s (36 k-points, spin-polarised) on 4 vCPUs (AMD EPYC), summing to 1.7 min.", "r²SCAN single point, 9 runs: from 18 s (24 atoms, 100 k-points, spin-polarised, light settings) to 60 s (48 atoms, 48 k-points, spin-polarised, light settings) on 16 vCPUs (AMD EPYC), summing to 5.0 min.", "r²SCAN relaxation (24 atoms, 100 k-points, 4 steps): 25 s on 16 vCPUs (AMD EPYC).", "r²SCAN single point with band energies (24 atoms, 120 k-points, bands at 128 k-points): 86 s on 16 vCPUs (Intel Xeon).", "Together these used 2.0 vCPU-hours."]}}